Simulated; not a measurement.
{"material": "amorphous SiO₂/largely crystalline HfO₂ with an oxide layer of 75% B and 25% P", "family": "dipole layers between amorphous silica and largely crystalline hafnia", "design": {"dopant": "P", "codopant": "B", "share": 75}, "added_cations_1e14_per_cm2": {"B": 5.44, "P": 1.81}, "method": "Learned potentials made this structure. NEP89 quenched the two films, and PET-MAD relaxed them, and then, with every mass set to 25 u, melted the middle of the stack at 5000 K, held it at 3200 K for 4.5 ps, cooled it to 1400 K in 9 ps and then to 100 K, and relaxed it. r²SCAN at 500 eV (PAW, Γ point, dipole correction) then relaxed it for up to 12 steps, towards 0.12 eV/Å. Atoms tagged 0 stayed where the potentials put them, and those tagged 2 moved as one body. The undoped stacks' and crystalline oxides' values were calculated beforehand in the DFT code, with the same PAW files. A threshold shift is the vacuum step of a blank, which is the same stack with a layer of HfO₂, less this stack's. In trials with P alone, no chain of bonds joined the silica to the hafnia in 3 of 16 cells. The shift of such a cell is that of two separate faces with the oxide between them, and not of a bonded gate stack.", "check_against_measurements": "This method missed its check: for six elements, differences between mean shifts were 0.32 V off, where 0.25 was allowed and predicting no change gives 0.44. That supports a large change's direction, and not its size. The other quantities are unchecked. No measured shift was compared for B. No measured shift was compared for P.", "limits": "There is no silicon channel, gate metal or fixed charge, and the layer was put at the interface by hand. The potentials have no explicit long-range electrostatics. PET-MAD's energies favour large dipoles more than r²SCAN's do, so it probably exaggerates differences between layers. The slab's free faces can set its gap. The melt's height is fixed by an assumed volume for each oxide, which the added thickness mostly repeats.", "note": "This is one small glass. Its step scatters from glass to glass by 0.6 to 1.2 V, depending on the layer, so only the mean of many is a prediction. A state's shares are as the DFT code divides it among the atoms, and another division would give other shares.", "zero_of_the_shifts": "The blank only adds HfO₂ to HfO₂, which should shift nothing, yet its vacuum step lies 0.26 ± 0.05 V from that of the stack with no layer, for an unknown cause. So the zero of these shifts is unsure by about that much, and those from the blank were mostly more negative than the measured ones.", "threshold_shift_of_all_cells_V": {"mean": -0.31, "standard_error": 0.099, "cells": 124, "mean_from_the_stack_with_no_layer": -0.061}, "r2SCAN": {"vacuum_step_hafnia_less_silica_eV": -2.212, "slab_gap_eV": 4.106, "highest_filled_state_shares": {"O": 0.94, "Si": 0.01, "Hf": 0.03, "B": 0.01, "P": 0.01}, "lowest_empty_state_shares": {"O": 0.39, "Si": 0.0, "Hf": 0.6, "B": 0.0, "P": 0.0}, "threshold_shift_V": 0.531, "largest_force_left_eV_per_angstrom": 0.096, "dopants": {"B": {"effective_coordination_number": 2.97, "oxygen_bond_angstrom": 1.365, "share_of_its_oxygens_on_Si": 0.41, "share_of_its_oxygens_on_Hf": 0.53}, "P": {"effective_coordination_number": 3.81, "oxygen_bond_angstrom": 1.537, "share_of_its_oxygens_on_Si": 0.14, "share_of_its_oxygens_on_Hf": 0.57}}, "Si_O_Si_bridges": 43, "oxygens_on_one_Si": 10, "O_O_bonds": 0}, "structure_from_the_learned_potentials": {"cell_angstrom": [10.5, 10.5, 29.0], "elements": "O O Si O O Si O Si Si O O O Si O O O O O O O O O O Si O O O O O Si Si O Si Si O O O O Si O O O O Si Si O Si Si Si O O Si Si O Si O O O Si O O O Si O Si O O Si O O O Si O O Hf O O O Hf O Hf O O O O O O Hf O O Hf O O O O O Hf O Hf O Hf O Hf O Hf Hf O Hf Hf Hf O Hf O O Hf O O Hf O Hf O Hf O O O O O O O O Hf Hf O Hf O O O O Hf O Hf O O O O O O B O O B O P O O P O O O O O B B B O B", "tags": "1011100100000111101111000110011001011110001000101000001011010010000110101212212112111221121111211222112222122221212121221122122111121112222112121111111111111111111111", "positions_angstrom": [[6.722, 6.642, 10.86], [4.267, 9.809, 8.731], [2.758, 1.023, 11.961], [1.813, 3.964, 14.37], [2.534, 2.567, 12.242], [1.011, 0.326, 6.684], [6.202, 9.382, 6.811], [6.265, 10.024, 11.476], [4.406, 6.244, 7.152], [1.91, 1.123, 5.582], [3.037, 5.492, 7.543], [6.726, 3.792, 5.123], [10.164, 8.204, 6.571], [1.108, 6.516, 9.909], [6.193, 10.493, 13.036], [1.529, 0.012, 12.348], [8.137, 2.484, 11.703], [7.624, 4.59, 7.541], [1.894, 9.061, 10.24], [4.988, 8.991, 11.14], [3.969, 0.616, 12.931], [2.998, 0.862, 10.344], [8.337, 10.475, 7.801], [10.288, 6.881, 9.112], [7.386, 8.302, 8.85], [2.178, 4.194, 9.376], [7.594, 9.086, 11.315], [5.408, 3.419, 7.405], [9.9, 5.67, 8.107], [1.554, 8.959, 11.867], [4.128, 7.636, 11.602], [10.489, 1.35, 7.389], [3.357, 1.663, 6.109], [2.248, 5.5, 10.398], [8.288, 2.269, 6.469], [0.051, 3.088, 12.524], [1.851, 4.998, 11.888], [0.54, 6.621, 14.551], [7.722, 7.799, 10.334], [9.252, 4.658, 5.619], [2.946, 2.609, 7.39], [0.332, 9.541, 5.958], [3.575, 6.493, 10.524], [2.288, 4.052, 7.718], [7.985, 3.82, 6.151], [8.599, 2.178, 9.105], [7.42, 2.238, 10.273], [4.647, 9.438, 7.19], [2.748, 10.127, 9.311], [0.233, 6.815, 5.936], [1.908, 10.267, 7.908], [6.268, 4.406, 8.394], [8.918, 1.454, 7.708], [4.84, 5.424, 5.787], [1.531, 3.692, 12.798], [10.433, 8.205, 8.185], [0.202, 8.248, 12.448], [6.523, 3.559, 9.783], [7.622, 9.087, 7.464], [9.187, 7.162, 10.245], [4.16, 0.255, 6.337], [5.475, 5.844, 8.361], [9.062, 2.714, 13.022], [4.175, 7.852, 6.943], [10.364, 5.351, 6.574], [8.543, 8.26, 6.412], [1.026, 4.237, 6.717], [9.982, 7.249, 13.519], [2.838, 8.148, 12.446], [4.233, 2.712, 5.193], [6.508, 0.863, 10.499], [5.255, 3.833, 5.808], [0.549, 2.349, 18.109], [6.683, 0.756, 23.817], [4.305, 4.194, 17.953], [6.686, 4.256, 23.827], [1.432, 0.754, 23.817], [5.454, 2.49, 18.137], [2.728, 9.497, 23.448], [2.868, 0.652, 19.645], [6.416, 9.571, 19.531], [9.453, 2.504, 22.058], [9.191, 0.66, 16.344], [5.583, 4.433, 16.116], [2.586, 5.546, 17.64], [9.125, 7.756, 23.869], [6.731, 6.003, 21.865], [6.873, 6.033, 19.809], [8.086, 4.375, 19.847], [6.728, 9.506, 21.86], [1.743, 2.279, 19.788], [1.78, 8.209, 16.54], [3.238, 2.757, 16.952], [2.656, 7.656, 19.715], [6.732, 2.512, 21.863], [0.131, 6.255, 18.666], [1.423, 3.065, 16.084], [1.48, 6.0, 21.865], [2.73, 2.5, 23.451], [6.684, 7.757, 23.818], [9.631, 0.527, 18.27], [2.983, 3.956, 19.584], [7.98, 9.503, 23.444], [4.2, 9.499, 22.058], [0.066, 0.754, 22.344], [7.98, 2.502, 23.448], [7.96, 4.493, 17.16], [7.98, 6.003, 23.45], [2.729, 5.998, 23.453], [0.065, 7.753, 22.344], [3.873, 7.75, 23.875], [4.46, 0.881, 16.907], [3.878, 4.248, 23.877], [5.759, 7.732, 20.2], [5.314, 7.75, 22.347], [8.256, 9.926, 19.058], [4.202, 6.0, 22.064], [9.577, 3.943, 18.487], [1.432, 7.75, 23.82], [0.069, 4.253, 22.348], [0.29, 0.701, 20.202], [1.796, 9.458, 19.832], [9.125, 0.75, 23.868], [9.452, 9.504, 22.052], [0.155, 4.478, 16.727], [3.873, 0.745, 23.871], [1.482, 2.51, 21.864], [5.881, 0.854, 20.291], [0.851, 9.768, 18.013], [8.974, 1.484, 14.078], [1.948, 5.799, 19.617], [5.319, 4.252, 22.351], [9.422, 7.202, 16.664], [6.74, 2.646, 19.711], [2.74, 10.411, 16.709], [4.205, 2.503, 22.064], [1.478, 9.501, 21.861], [9.128, 4.251, 23.871], [5.314, 0.75, 22.345], [5.32, 10.028, 17.988], [0.822, 6.477, 16.483], [1.436, 4.253, 23.826], [8.77, 8.009, 14.422], [9.453, 6.003, 22.061], [9.116, 6.105, 12.774], [7.255, 6.343, 15.645], [0.397, 4.141, 20.118], [6.25, 6.266, 12.098], [8.518, 4.03, 13.805], [7.37, 8.712, 16.483], [1.823, 9.469, 16.99], [0.532, 1.583, 15.245], [6.745, 5.241, 16.651], [6.869, 5.316, 12.834], [6.005, 5.882, 17.915], [8.211, 7.699, 15.862], [5.529, 4.34, 20.07], [8.506, 7.084, 19.406], [5.106, 6.799, 12.594], [5.079, 0.736, 15.047], [0.071, 8.001, 20.217], [9.704, 1.215, 15.219], [9.84, 7.172, 19.412], [5.084, 0.461, 13.712], [8.505, 2.188, 18.758], [8.179, 5.172, 13.144]]}, "structure_after_r2SCAN": {"cell_angstrom": [10.5, 10.5, 29.0], "elements": "O O Si O O Si O Si Si O O O Si O O O O O O O O O O Si O O O O O Si Si O Si Si O O O O Si O O O O Si Si O Si Si Si O O Si Si O Si O O O Si O O O Si O Si O O Si O O O Si O O Hf O O O Hf O Hf O O O O O O Hf O O Hf O O O O O Hf O Hf O Hf O Hf O Hf Hf O Hf Hf Hf O Hf O O Hf O O Hf O Hf O Hf O O O O O O O O Hf Hf O Hf O O O O Hf O Hf O O O O O O B O O B O P O O P O O O O O B B B O B", "tags": "1011100100000111101111000110011001011110001000101000001011010010000110101212212112111221121111211222112222122221212121221122122111121112222112121111111111111111111111", "positions_angstrom": [[6.734, 6.665, 10.847], [4.267, 9.809, 8.731], [2.908, 1.166, 11.861], [1.998, 4.193, 14.198], [2.644, 2.703, 12.137], [1.011, 0.326, 6.684], [6.202, 9.382, 6.811], [6.37, 10.045, 11.454], [4.406, 6.244, 7.152], [1.91, 1.123, 5.582], [3.037, 5.492, 7.543], [6.726, 3.792, 5.123], [10.164, 8.204, 6.571], [1.169, 6.592, 9.822], [6.359, 10.522, 13.012], [1.746, 0.127, 12.357], [8.204, 2.62, 11.64], [7.624, 4.59, 7.541], [1.961, 9.156, 10.219], [5.086, 9.031, 11.13], [4.223, 0.83, 12.713], [3.037, 0.984, 10.241], [8.337, 10.475, 7.801], [10.288, 6.881, 9.112], [7.386, 8.302, 8.85], [2.209, 4.228, 9.372], [7.687, 9.094, 11.293], [5.408, 3.419, 7.405], [9.9, 5.67, 8.107], [1.681, 9.091, 11.829], [4.196, 7.688, 11.548], [10.489, 1.35, 7.389], [3.357, 1.663, 6.109], [2.336, 5.61, 10.29], [8.288, 2.269, 6.469], [0.169, 3.297, 12.359], [1.991, 5.178, 11.802], [0.72, 6.842, 14.299], [7.751, 7.801, 10.321], [9.252, 4.658, 5.619], [2.946, 2.609, 7.39], [0.332, 9.541, 5.958], [3.652, 6.617, 10.404], [2.288, 4.052, 7.718], [7.985, 3.82, 6.151], [8.599, 2.178, 9.105], [7.44, 2.284, 10.261], [4.647, 9.438, 7.19], [2.778, 10.201, 9.276], [0.233, 6.815, 5.936], [1.908, 10.267, 7.908], [6.268, 4.406, 8.394], [8.918, 1.454, 7.708], [4.84, 5.424, 5.787], [1.663, 3.858, 12.653], [10.433, 8.205, 8.185], [0.263, 8.438, 12.262], [6.514, 3.575, 9.783], [7.622, 9.087, 7.464], [9.198, 7.124, 10.247], [4.16, 0.255, 6.337], [5.475, 5.844, 8.361], [9.203, 2.869, 12.884], [4.175, 7.852, 6.943], [10.364, 5.351, 6.574], [8.543, 8.26, 6.412], [1.026, 4.237, 6.717], [10.084, 7.46, 13.354], [2.918, 8.214, 12.403], [4.233, 2.712, 5.193], [6.576, 0.893, 10.499], [5.255, 3.833, 5.808], [0.812, 2.647, 17.844], [7.009, 1.097, 23.495], [4.579, 4.535, 17.682], [7.012, 4.597, 23.504], [1.757, 1.095, 23.495], [5.735, 2.828, 17.846], [3.053, 9.838, 23.126], [3.19, 1.013, 19.288], [6.719, 9.882, 19.222], [9.779, 2.845, 21.736], [9.47, 0.804, 16.13], [5.827, 4.745, 15.827], [2.893, 5.883, 17.361], [9.45, 8.097, 23.547], [7.057, 6.344, 21.543], [7.182, 6.362, 19.494], [8.384, 4.705, 19.564], [7.054, 9.847, 21.538], [2.065, 2.637, 19.472], [2.012, 8.527, 16.21], [3.471, 3.069, 16.765], [2.98, 8.009, 19.404], [7.058, 2.854, 21.541], [0.439, 6.577, 18.375], [1.652, 3.282, 15.884], [1.805, 6.341, 21.543], [3.056, 2.841, 23.129], [7.009, 8.098, 23.496], [9.925, 0.827, 18.042], [3.282, 4.323, 19.335], [8.305, 9.844, 23.121], [4.525, 9.84, 21.736], [0.391, 1.095, 22.021], [8.306, 2.843, 23.125], [8.2, 4.782, 16.888], [8.306, 6.344, 23.128], [3.054, 6.339, 23.13], [0.391, 8.094, 22.022], [4.199, 8.091, 23.553], [4.696, 1.215, 16.699], [4.204, 4.59, 23.555], [6.065, 8.055, 19.89], [5.64, 8.092, 22.025], [8.577, 10.243, 18.864], [4.528, 6.342, 21.742], [9.853, 4.264, 18.206], [1.757, 8.091, 23.498], [0.394, 4.594, 22.026], [0.63, 1.037, 19.904], [2.131, 9.803, 19.513], [9.45, 1.092, 23.546], [9.777, 9.845, 21.73], [0.441, 4.765, 16.486], [4.198, 1.086, 23.548], [1.808, 2.851, 21.542], [6.19, 1.182, 19.973], [1.137, 10.074, 17.732], [9.19, 1.597, 13.88], [2.246, 6.156, 19.329], [5.645, 4.594, 22.029], [9.695, 7.461, 16.43], [7.035, 2.967, 19.395], [2.992, 10.728, 16.408], [4.53, 2.844, 21.742], [1.804, 9.842, 21.539], [9.453, 4.592, 23.549], [5.639, 1.092, 22.023], [5.587, 10.343, 17.715], [1.11, 6.76, 16.196], [1.761, 4.594, 23.503], [8.974, 8.346, 14.255], [9.778, 6.344, 21.739], [9.157, 6.289, 12.757], [7.516, 6.644, 15.391], [0.703, 4.472, 19.811], [6.28, 6.298, 12.09], [8.683, 4.156, 13.727], [7.634, 8.955, 16.398], [2.075, 9.78, 16.677], [0.754, 1.82, 15.023], [6.992, 5.536, 16.373], [6.95, 5.403, 12.852], [6.268, 6.199, 17.627], [8.461, 7.987, 15.689], [5.836, 4.672, 19.771], [8.818, 7.408, 19.112], [5.115, 6.804, 12.562], [5.278, 1.116, 14.849], [0.392, 8.336, 19.9], [9.951, 1.374, 14.999], [10.153, 7.501, 19.104], [5.284, 0.671, 13.564], [8.792, 2.506, 18.456], [8.275, 5.307, 13.118]]}, "run_times": ["melt and quench of 2 cells with the learned potential PET-MAD, 64 runs (166 atoms): 1,981 to 5,864 s each on 4 vCPUs (AMD EPYC, Intel Xeon).", "r²SCAN relaxation, 127 runs (166 atoms): 99 to 917 s each on 16 vCPUs (AMD EPYC, Intel Xeon).", "HSE06 single point, 4 runs (166 atoms): 399 to 1,049 s each on 16 vCPUs (AMD EPYC, Intel Xeon)."]}